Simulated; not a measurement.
{"formula": "BaVTeO6", "space_group": "P-31c", "property": "band gap", "method": {"name": "HSE06, without phonons or spin–orbit coupling, but for the values that name the coupling", "program": "dft", "known_error": "In our tests on seven magnetic oxides of Ti or V, HSE06's gap was 0.9 to 2.2 eV wider than the measured one."}, "notes": ["Whether the gap is direct is judged in the zone of the magnetic cell, which is twice as large as the crystal's primitive cell and folds its bands.", "Excitations within a partly filled d shell can absorb light far below this gap.", "That is with the moments along c, and is only an estimate, since a magnet's band edges may be other states in the two methods.", "The remaining notes are on the crystal's structure and ground state.", "r²SCAN can choose the wrong magnetic order, or give one to a crystal that really has none."], "values": {"band_gap_eV": 3.17, "gap_type": "indirect, but nearly direct", "least_direct_gap_eV": 3.2, "band_gap_with_spin_orbit_eV": 3.17, "sizes_of_the_largest_moments_within_atomic_spheres_μB": {"V": 0.8}}, "structure": {"cell": {"a": 5.203, "c": 11.444}, "sites": [["Ba", "2b", 0, 0, 0], ["V", "2c", "1/3", "2/3", 0.25], ["Te", "2d", "2/3", "1/3", 0.25], ["O", "12i", -0.0002, 0.3983, 0.654]], "relaxed_in": "r²SCAN", "starting_structure": "a calculated one from the Alexandria database"}, "ground_state": {"method": "r²SCAN", "program": "dft", "energy_above_hull_meV_per_atom": 55, "band_gap_eV": 1.0, "band_gap_with_spin_orbit_eV": 1.0, "magnetic_order": "antiferromagnetic"}, "notes_on_the_results": {"notes": ["Spin–orbit coupling doesn't change the gap in r²SCAN on this structure, and so is taken not to change HSE06's."]}, "run_times": {"this_property": ["HSE06 single point with band energies (36 atoms, 16 k-points, bands at 5 k-points, spin-polarised): 2.0 min on 32 vCPUs (AMD EPYC)."]}}